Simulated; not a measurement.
{"formula": "Bi5Nb3O15", "space_group": "Pnc2", "property": "spin–orbit splittings at the band edges", "method": {"name": "r²SCAN with spin–orbit coupling", "program": "dft", "known_error": "In our tests on 11 semiconductors with no atom heavier than tellurium, r²SCAN's split-off energies were typically 5% under the measured ones (in Carrier and Wei, arXiv:cond-mat/0403409), while its gaps are usually too narrow, and its spin splittings have had only one test against measurement (Sakano et al., arXiv:1205.3005)."}, "notes": ["The bands, and so the gap, were made self-consistent with spin–orbit coupling, with no atom moved.", "Coordinates of k are in the reciprocal axes of the conventional cell.", "The remaining notes are on the crystal's structure and ground state.", "A crystal with this formula and space group has been made, but this one began from another, predicted structure, and needn't have the same arrangement of atoms.", "The gap in r²SCAN+rVV10 is typically 20 to 30% too narrow, by our tests."], "structure": {"cell": {"a": 21.429, "b": 5.459, "c": 5.53}, "sites": [["Bi", "2a", 0, 0, 0], ["Bi", "4c", 0.257, 0.0097, 0.0581], ["Bi", "4c", 0.3765, 0.5207, 1.0155], ["Nb", "2b", 0.5, 0, 0.0751], ["Nb", "4c", 0.1093, 0.0004, 0.5808], ["O", "2a", 0, 0, 0.6177], ["O", "4c", 0.0885, 0.2447, 0.8528], ["O", "4c", 0.0904, 0.7288, 0.3682], ["O", "4c", 0.1919, 0.0082, 0.5864], ["O", "4c", 0.3063, 0.7495, 0.3251], ["O", "4c", 0.3084, 0.2444, 0.3134], ["O", "4c", 0.4117, 0.5922, 0.6356], ["O", "4c", 0.4804, 0.2459, 0.3635]], "relaxed_in": "r²SCAN+rVV10", "starting_structure": "a calculated one from the Alexandria database"}, "values": {"r²SCAN_gap_without_the_coupling_eV": 1.71, "r²SCAN_gap_with_the_coupling_eV": 1.81, "valence_top_at": "Γ", "conduction_bottom_at": "Γ", "valence_spin_splitting_meV": 0, "valence_spin_splitting_coefficient_α_eV_Å": "under 0.05", "conduction_spin_splitting_meV": 0, "conduction_spin_splitting_coefficient_α_eV_Å": "under 0.05"}, "ground_state": {"method": "r²SCAN+rVV10", "program": "dft", "energy_above_hull_meV_per_atom": 14, "magnetic_order": "none"}, "notes_on_the_results": {"notes": ["Without the coupling, neither edge is a threefold level that lies clear of the other bands, so no split-off energy is given.", "Spins at the valence edge: the band's two branches lie within 1 meV of each other. Near Γ they have no splitting that is linear in k, or one with a coefficient under 0.05 eV Å.", "Spins at the conduction edge: the band's two branches lie within 1 meV of each other. Near the zone-boundary point k = (0.5, 0, 0) they have no splitting that is linear in k, or one with a coefficient under 0.05 eV Å. The fit gives about 0.006, which is too small to be resolved here."]}, "run_times": {"this_property": ["r²SCAN single point (46 atoms, 16 k-points): 44 s on 4 vCPUs (AMD EPYC).", "r²SCAN single point (46 atoms, 64 k-points): 32 s on 16 vCPUs (AMD EPYC).", "r²SCAN single point with band energies, 2 runs (46 atoms, 16 k-points): 20 s (bands at 10 k-points) and 46 s (bands at 50 k-points) on 16 vCPUs (AMD EPYC).", "r²SCAN+SOC single point with band energies (46 atoms, 16 k-points, with a search for the band edges over many further k-points): 6.0 min on 16 vCPUs (AMD EPYC).", "Together these used 2.1 vCPU-hours."]}}